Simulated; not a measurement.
{"formula": "Ag2SiS3", "space_group": "C2/c", "property": "dielectric response", "method": {"name": "r²SCAN perturbation theory, at 0 K", "program": "dft", "known_error": "In our tests against measurements, in r²SCAN, electronic permittivities over 5, in transition metals' compounds, were typically 16% too high (12 crystals), and static ones under 20 in those compounds were 13% off (10, mostly measured at room temperature)."}, "notes": ["In our tests on crystals that have gaps under 1.5 eV and no Pb or Bi, the electronic permittivity was up to 40% off.", "The indices and the reflectance, at normal incidence, hold well below the gap and above the vibrations, and the polarisability is by Clausius and Mossotti's relation. A single permittivity is a mean over directions, and the single index and the reflectance follow from the mean electronic permittivity. The principal indices are listed lowest first, and the birefringence is their spread.", "Tensors have x along a and y in the plane of a and b, and a Born tensor is that of the atom at its site's listed position, with a row for each direction of the field. An element's sites are numbered in the structure's order.", "The listed frequencies are harmonic, at Γ and transverse, with each degenerate set given once. Stability away from Γ wasn't calculated.", "The remaining notes are on the crystal's structure and ground state.", "r²SCAN puts Cu's and Ag's filled d levels too high, so such a compound's gap is typically 0.6 to 1.1 eV too narrow, and can close."], "caution": "Some of these results are doubtful; see the notes after them.", "structure": {"cell": {"a": 11.406, "b": 7.126, "c": 6.339, "beta": 95.14}, "sites": [["Ag", "8f", 0.1649, 0.0137, 0.0044], ["Si", "4e", 0, 0.4207, 0.25], ["S", "4e", 0, 0.118, 0.25], ["S", "8f", 0.1236, 0.431, 0.9654]], "relaxed_in": "r²SCAN", "starting_structure": "a calculated one from the Alexandria database"}, "values": {"static_permittivity": 13.4, "electronic_permittivity": 6.46, "ionic_permittivity": 6.9, "refractive_index": 2.54, "principal_refractive_indices": [2.372, 2.518, 2.72], "birefringence": 0.348, "reflectance_below_the_gap": 0.189, "electronic_polarisability_Å3_per_formula_unit": 19.8, "static_permittivity_tensor": [[11.5, 0, -4.5], [0, 11.4, 0], [-4.5, 0, 17.1]], "electronic_permittivity_tensor": [[7.28, 0, -0.34], [0, 5.63, 0], [-0.34, 0, 6.46]], "born_charges_e": [{"site": "Ag", "mean": 1.05, "tensor": [[1.2, -0.12, 0], [-0.09, 1.0, 0.26], [-0.13, 0.27, 0.95]]}, {"site": "Si", "mean": 3.36, "tensor": [[2.52, 0, -0.53], [0, 3.13, 0], [-0.51, 0, 4.42]]}, {"site": "S1", "mean": -1.76, "tensor": [[-1.35, 0, 0.17], [0, -2.4, 0], [0.32, 0, -1.53]]}, {"site": "S2", "mean": -1.85, "tensor": [[-1.78, 0.46, 0.19], [0.38, -1.36, 0.43], [0.22, 0.6, -2.4]]}], "infrared_active_frequencies_cm-1": [28, 38, 46, 79, 115, 120, 194, 230, 247, 272, 290, 299, 370, 497, 543], "permittivity_that_each_adds": [0.62, 1.71, 0.52, 1.02, 0.05, 0.09, 0.39, 0.84, 0.02, 0.22, 0.01, 0.89, 0.01, 0.31, 0.2], "other_optical_frequencies_cm-1": [15, 27, 33, 48, 80, 101, 135, 147, 156, 224, 251, 255, 273, 309, 350, 406, 515, 526], "highest_polar_longitudinal_frequency_cm-1": 569}, "ground_state": {"method": "r²SCAN", "program": "dft", "energy_above_hull_meV_per_atom": 108, "magnetic_order": "none"}, "notes_on_the_results": {"notes": ["The least direct gap is only 1.45 eV in r²SCAN, whose gaps are usually too narrow, so the electronic permittivity and the figures that grow with it may be too large. In our tests r²SCAN's ε∞ was 7% above measurement in GaAs, but 29% in Cu₂O, whose band edge has d states.", "Of the 6.90 that the ions add to the mean permittivity, 1.71 comes from the vibration at 38 cm⁻¹ (kinetic energy 43% Ag, 40% S and 16% Si), 1.02 from that at 79 cm⁻¹ (66% Ag and 30% S) and 0.89 from that at 299 cm⁻¹ (68% S and 32% Si). The lowest vibration that adds 0.1 or more is at 28 cm⁻¹ (89% Ag), and adds 0.62. The polar vibrations' mean frequency, weighted by what each adds and taken over inverse squares, is 53 cm⁻¹.", "The lowest optical vibration's kinetic energy is 91% Ag, and the highest one's 67% Si and 33% S.", "The lowest frequency is too near zero to tell whether the crystal would distort, since for such a vibration a real one under 20 cm⁻¹ can't be told from an imaginary one.", "The structure's symmetry forbids piezoelectricity.", "The remaining notes are on the crystal's structure and ground state.", "Another structure of this formula, one from the Materials Project in space group P2_1/c, lies 105 meV per atom below the crystal."]}, "run_times": {"this_property": ["r²SCAN DFPT Γ-point phonons, permittivity and Born charges with their ground state (12 atoms, 90 k-points, further k-points of its own for the field's response): 2.1 min on 16 vCPUs (Intel Xeon).", "r²SCAN DFPT Γ-point phonons with their ground state (12 atoms, 360 k-points): 2.7 min on 16 vCPUs (Intel Xeon).", "Together these used 78 vCPU-minutes."]}}